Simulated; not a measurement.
{"formula": "MgAl2H8", "space_group": "P-3m1", "property": "one free layer's structure and bands, and the energy to peel it off the crystal", "method": {"name": "r²SCAN+rVV10, with HSE06 for the gap that is marked so", "program": "dft", "known_error": "In our tests its exfoliation energies lay within the wide scatter of measurements for three crystals and 35% under the one measurement for a fourth, the gaps of 11 monolayers were on average a fifth narrower than tunnelling spectra give on a substrate (which itself narrows them), and the ionisation energies of three dichalcogenides were within 0.15 eV of the usual values on a substrate, so that with the narrow gaps their affinities came out 0.4 to 0.6 eV too large, while wide-gap BN's ionisation energy was 1.5 eV too small. Those tests were all without HSE06."}, "notes": ["The layer's values leave out spin–orbit coupling.", "The shortest contact between the crystal's layers is H–H.", "The layer was relaxed with about 14 Å of vacuum between its images, keeping its symmetry, and wasn't tested for distortions or unstable vibrations. Its cell is converged to about 0.3% by its stress, with any steps made between relaxations in fixed cells.", "The space group and the ground state are the bulk crystal's, as are the sizes of the errors in the later notes, though their warnings about the method hold for the layer too.", "The remaining notes are on the crystal's structure and ground state.", "The gap in r²SCAN+rVV10 is typically 20 to 30% too narrow, by our tests."], "caution": "Some of these results are doubtful; see the notes after them.", "values": {"exfoliation_energy_meV_per_Å2": 23.8, "exfoliation_energy_meV_per_atom": 51, "layer_band_gap_eV": 5.4, "layer_gap_is_direct": null, "layer_least_direct_gap_eV": 5.45, "layer_least_direct_gap_at": "M", "layer_band_gap_hse06_eV": 6.0, "layer_ionisation_energy_eV": 8.17, "layer_electron_affinity_eV": 2.76, "layer_magnetic_order": "none", "layer_thickness_between_outermost_nuclei_Å": 6.74, "layer_strain_when_freed_percent": -0.2, "layer_spacing_in_the_crystal_Å": 5.72, "shortest_contact_between_layers_Å": 2.89}, "structure": {"free_layer": {"layer_group_in_its_standard_setting": "p-3m1", "cell": {"a": 5.194, "b": 5.194, "gamma": 120.0}, "columns": ["element", "x", "y", "height_Å"], "atoms": [["Mg", 0.0, 0.0, 0.0], ["Al", 0.3333, 0.6667, -1.794], ["Al", 0.6667, 0.3333, 1.794], ["H", 0.3333, 0.6667, -3.369], ["H", 0.1688, 0.3375, -1.128], ["H", 0.1688, 0.8312, -1.128], ["H", 0.6625, 0.8312, -1.128], ["H", 0.3375, 0.1688, 1.128], ["H", 0.8312, 0.1688, 1.128], ["H", 0.8312, 0.6625, 1.128], ["H", 0.6667, 0.3333, 3.369]], "relaxed_in": "r²SCAN+rVV10"}, "bulk_crystal": {"cell": {"a": 5.203, "c": 5.719}, "sites": [["Mg", "1a", 0, 0, 0], ["Al", "2d", "1/3", "2/3", 0.3024], ["H", "2d", "1/3", "2/3", 0.582], ["H", "6i", 0.1675, 0.8325, 0.1959]], "relaxed_in": "r²SCAN+rVV10", "starting_structure": "a calculated one from the Materials Project"}}, "ground_state": {"method": "r²SCAN+rVV10", "program": "dft", "energy_above_hull_meV_per_atom": 56, "magnetic_order": "none"}, "notes_on_the_results": {"notes": ["The layer's gap comes out indirect, with its valence top at M and its conduction bottom at Γ, but by under 0.1 eV, too little for the method to settle.", "In HSE06, by the DFT code, at the same positions and without spin–orbit coupling, the layer's gap is 6.00 eV, indirect by 0.14 eV. The crystal's gap in HSE06 is 5.75 eV."]}, "run_times": {"this_property": ["r²SCAN+rVV10 single point, 4 runs (11 atoms): from 7 s to 9 s (both of those: 5×5×5 k-mesh) on 4 vCPUs (AMD EPYC), summing to 33 s.", "r²SCAN+rVV10 relaxation in a fixed cell, 3 runs (11 atoms, 25 k-points, cell with vacuum): from 11 s (3 steps) to 13 s (4 steps) on 4 vCPUs (AMD EPYC), summing to 37 s.", "r²SCAN+rVV10 single point with band energies (11 atoms, 25 k-points, bands at 34 k-points, cell with vacuum): 6 s on 16 vCPUs (AMD EPYC).", "r²SCAN+rVV10 single point with band energies (11 atoms, 25 k-points, bands at 24 k-points, cell with vacuum): 19 s on 4 vCPUs (AMD EPYC).", "HSE06 single point with band energies, 2 runs (11 atoms): 6 s (48 k-points, bands at 5 k-points) and 10 s (16 k-points, bands at 2 k-points, cell with vacuum) on 16 vCPUs (AMD EPYC).", "Together these used 12 vCPU-minutes."]}}